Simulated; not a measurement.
{"formula": "K2CaMgAs2", "space_group": "P-4m2", "property": "Bader charges", "method": {"name": "r²SCAN+rVV10, with Bader's analysis of the density", "program": "our DFT code", "known_error": "In our tests on over 100 crystals, our DFT code's and VASP's mean charges of an element differed by 0.01 e in the median, and by about 0.3 e at most, in perchlorates, where our DFT code's match a calculation with all the electrons."}, "notes": ["A Bader charge is not an oxidation state: in a salt it's usually smaller, and in an alloy it also counts how the atoms share the space.", "Our own script averages the atoms' charges, and gives any maximum of the density on a bond between two like atoms of a non-metal or metalloid to those atoms.", "The remaining notes are on the crystal's structure and ground state.", "The gap in r²SCAN+rVV10 is typically 20 to 30% too narrow, by our tests."], "structure": {"cell": {"a": 4.778, "c": 7.714}, "sites": [["K", "2g", 0, 0.5, 0.3661], ["Ca", "1a", 0, 0, 0], ["Mg", "1b", 0.5, 0.5, 0], ["As", "2g", 0, 0.5, 0.8021]], "relaxed_in": "r²SCAN+rVV10", "starting_structure": "a calculated one from the Open Quantum Materials Database"}, "values": {"mean_charges_e": {"K": 0.75, "Ca": 1.34, "Mg": 1.51, "As": -2.18}, "mean_basin_volumes_Å3": {"K": 24.4, "Ca": 14.5, "Mg": 8.3, "As": 52.2}}, "ground_state": {"method": "r²SCAN+rVV10", "program": "our DFT code", "energy_above_hull_meV_per_atom": 15, "magnetic_order": "none"}, "run_times": {"this_property": ["Our DFT code, r²SCAN+rVV10 single point with Bader charges (6 atoms, 216 k-points): 18 s on 4 vCPUs (Intel Xeon)."]}}